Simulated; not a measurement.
{"formula": "La2CoSb4", "space_group": "P-4m2", "property": "Bader charges", "method": {"name": "r²SCAN+rVV10, with Bader's analysis of the density", "program": "our DFT code", "known_error": "In our tests on over 100 crystals, our DFT code's and VASP's mean charges of an element differed by 0.01 e in the median, and by about 0.3 e at most, in perchlorates, where our DFT code's match a calculation with all the electrons."}, "notes": ["Sites are numbered by element in the order of the structure's list, and are given only where an element's atoms differ by 0.05 e or more.", "A Bader charge is not an oxidation state: in a salt it's usually smaller, and in an alloy it also counts how the atoms share the space.", "Our own script averages the atoms' charges, and gives any maximum of the density on a bond between two like atoms of a non-metal or metalloid to those atoms.", "Electrons between the atoms, as in an electride, count as an atom's unless the density has a maximum there.", "The values leave out spin–orbit coupling.", "The remaining notes are on the crystal's structure and ground state.", "r²SCAN puts the magnetic metals Cr, Fe and Co too low in energy beside many of their compounds, so one that has been made can seem unstable, most of all where that element is among its competing phases.", "r²SCAN+rVV10 can give a metal moments that are too large, or that the real one lacks, and can choose the wrong order."], "structure": {"cell": {"a": 4.422, "c": 9.895}, "sites": [["La", "2g", 0, 0.5, 0.2365], ["Co", "1a", 0, 0, 0], ["Sb", "1c", 0.5, 0.5, 0.5], ["Sb", "1d", 0, 0, 0.5], ["Sb", "2g", 0, 0.5, 0.8767]], "relaxed_in": "r²SCAN+rVV10", "starting_structure": "a calculated one from the Materials Project"}, "values": {"mean_charges_e": {"La": 1.51, "Co": -0.24, "Sb": -0.7}, "charges_of_unlike_sites_e": {"Sb1": -0.59, "Sb2": -0.55, "Sb3": -0.82}, "mean_basin_volumes_Å3": {"La": 22.9, "Co": 15.3, "Sb": 33.1}}, "ground_state": {"method": "r²SCAN+rVV10", "program": "our DFT code", "energy_above_hull_meV_per_atom": 70, "magnetic_order": "antiferromagnetic"}, "run_times": {"this_property": ["Our DFT code, r²SCAN+rVV10 single point with Bader charges (14 atoms, 280 k-points, spin-polarised): 2.9 min on 16 vCPUs (AMD EPYC)."]}}